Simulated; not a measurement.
{"formula": "Ba2CaAl2P4", "space_group": "C2/m", "property": "point defect", "of": {"defect": "interstitial H"}, "method": {"name": "HSE06 supercell at one k-point, with the atoms held where r²SCAN+rVV10 left them after a search in PBEsol, and corrected for its size", "program": "VASP 6.6.1, with our DFT code for the band gap and the permittivities, and pydefect 0.10.1 for the correction", "known_error": "Hydrogen's levels were 0.09 eV from measured ones on average in eight semiconductors."}, "notes": ["Charges from +1 to −1 were calculated, in a supercell of 54 atoms whose images lie 10.7 Å apart. There, at one mean-value k-point, away from Γ, VASP relaxed twelve defect structures with PBEsol, and then, with r²SCAN+rVV10, the best at each charge that the defect held. A relaxation stops, often at its first step in the second functional, once it is predicted to gain under 4 meV more in the first or 8 meV in the second, and that gain is counted. One that runs out of steps may have up to 50 meV left. The size correction (after Kumagai and Oba) uses a static permittivity of 14.5 to 17.1 by axis.", "Only its likeliest places were calculated, so a lower one may have been missed. Only the nearest neighbours are listed, so longer bonds may be left out."], "caution": "The crystal's structure or ground state is in some doubt; see the notes after the results.", "structure": {"cell": {"a": 15.568, "b": 4.015, "c": 7.581, "beta": 109.69}, "sites": [["Ba", "4i", 0.1233, 0, 0.5421], ["Ca", "2a", 0, 0, 0], ["Al", "4i", 0.329, 0, 0.0229], ["P", "4i", 0.2109, 0, 0.1747], ["P", "4i", 0.4723, 0, 0.2469]], "relaxed_in": "r²SCAN+rVV10", "starting_structure": "a calculated one from the Alexandria database"}, "values": {"host_band_gap_eV": 1.01, "stable_charges": [1, -1], "transition_levels": [{"charges": "+1/-1", "above_valence_band_eV": 0.88, "below_conduction_band_eV": 0.13}]}, "ground_state": {"method": "r²SCAN+rVV10", "program": "our DFT code", "energy_above_hull_meV_per_atom": 6, "magnetic_order": "none"}, "notes_on_the_results": {"notes": ["VASP then ran HSE06 on two of the defect's structures and on the perfect cell, with the atoms held. Those are the states that were stable in r²SCAN or might become so, and the hybrid hasn't tested any other charge. The valence-band top is the perfect cell's highest level, moved by r²SCAN's step from its k-point to the true top, and the gap of 1.0 eV is HSE06's by our DFT code.", "As the Fermi level rises through the gap, the defect's charge goes from +1 to −1. (+1/−1) lies 0.88 eV above the valence-band top and 0.13 eV below the conduction-band bottom. It takes more than one electron at once (negative U), and there the charge 0 lies 0.12 eV higher by a hydrogen-like estimate.", "Counting from the valence-band top, the study from r²SCAN+rVV10's energies, in the same gap, has (+1/−1) at 0.85 eV.", "At a charge of +1, it has 1 P at 1.46 Å. At a charge of −1, it has 3 Ba at 2.47 to 2.50 Å and 3 P at 2.92 to 2.99 Å.", "The remaining notes are on the crystal's structure and ground state.", "At its size, the gap in r²SCAN+rVV10 is typically 20 to 40% too narrow, by our tests, and can be under half the real one."]}, "run_times": {"this_property": ["Our DFT code, r²SCAN single point, 2 runs (9 atoms): 9 s (48 k-points) and 17 s (200 k-points) on 4 vCPUs (AMD EPYC).", "Our DFT code, r²SCAN single point with band energies (9 atoms, 108 k-points, bands at 179 k-points): 9 s on 16 vCPUs (AMD EPYC).", "Our DFT code, r²SCAN single point with band energies, 2 runs (9 atoms, 108 k-points): 12 s (bands at 37 k-points) and 20 s (bands at 32 k-points) on 4 vCPUs (AMD EPYC).", "Our DFT code, HSE06 single point with band energies (9 atoms, 80 k-points, bands at 3 k-points): 2.0 min on 16 vCPUs (AMD EPYC).", "Our DFT code, r²SCAN single point with band energies (9 atoms, 96 k-points, bands at 4 k-points): 12 s on 4 vCPUs (AMD EPYC).", "Our DFT code, r²SCAN DFPT Γ-point phonons, permittivity and Born charges with their ground state (9 atoms, 200 k-points, 945-point k-mesh for the density and further k-points of its own for the field's response): 1.7 min on 16 vCPUs (AMD EPYC).", "pydefect, finite-size charge corrections, 14 runs: 2 to 3 s each on 4 vCPUs (Intel Xeon), summing to 31 s.", "Its runs, timed or not, include those on the perfect crystal, and the semilocal search for the defect's structures."]}}